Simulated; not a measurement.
{"defect": "a vacancy of Mo", "place": "3.0 Å into the monolayer MoS₂ from interface 1, monolayer MoS₂ under amorphous HfO₂", "stack": "amorphous HfO₂ on monolayer MoS₂", "series": ["the vacancy at site 6 in a stack of amorphous HfO₂ on monolayer MoS₂, and in stacks of the same bonding, by the sheet's metal", "the Mo vacancy in a stack of amorphous HfO₂ on monolayer MoS₂, by its depth at interface 1, monolayer MoS₂ under amorphous HfO₂"], "model": "The clean cell has 198 atoms and is 12.7 × 11.0 Å in the plane. It repeats 6 Å of monolayer MoS₂ and 13 Å of amorphous HfO₂, with no vacuum. The periodic stack alternates unstrained monolayer MoS₂ with amorphous HfO₂, whose outermost O atoms are 11 Å apart, across van der Waals gaps. One S atom has a weak bond of 2.9 Å to an exposed Hf. The oxide's faces have 2.9 hydroxyl groups per nm². The oxide was melted and quenched alone, between flat walls, on the learned potential NEP89, and then annealed on the learned potential PET-MAD, while a restraint kept the film from polarising along the normal. This one was chosen from 8 that r²SCAN+rVV10 relaxed, by their energies, gaps, built-in fields and odd coordinations. r²SCAN+rVV10 aged it by keeping whichever of 252 local disturbances lowered it without ordering the glass further, and relaxed its atoms and its period. It is one model of many possible local structures.", "method": "Plane-wave PAW DFT in our DFT code, with waves that fade out about a cutoff of 510 eV and end at 561, the one k-point (¼, ¼, ¼) and 0.01 eV of Gaussian smearing. The meta-GGA r²SCAN and the screened hybrid HSE06 each relaxed all the atoms, at a fixed lattice. In this stack r²SCAN has rVV10 and HSE06 has D3(BJ), and the others have no dispersion. In the model that corrects for periodic images, the sheet has its bulk crystal's permittivities over one layer's spacing, and a further 0.6 Å of vacuum, with smoothed edges, parts it from the insulator on each side. That width was fitted to the far atoms' potentials in 58 charged states of such stacks with glasses, and in five with h-BN. The learned potential PET-MAD, which knows no charge, relaxed 64 starts near this site and proposed 23 forms. Rough neutral single points, and then the relaxed states' orbitals, suggested which charges could be stable with the Fermi level between about -0.2 and 2.4 eV on HSE06's scale below. No charge past ±4 was tried, nor past ±2 in a cell that differs from the clean one only by an O atom or an added H. r²SCAN relaxed the likeliest forms, and some that were built by rule, with the charge +4, +3, +2, +1, 0, −1, −2, −3 or −4. In each charge that it held, it also relaxed any new form among the lowest two that another learned potential found from those forms and 32 or more distortions. That search had two rounds, whose starts and forms are counted together, repeats included. The second had more and other distortions, and handed up to twice as many forms to r²SCAN. Where the sheet had slid so far as to carry the defect to another site, a further start had it put back. In the end, in the model of the images, one Gaussian and its dipole were replaced, unless that gave a lower energy, by three Gaussian charges of either sign, at the defect's centre and 4 Å above and below it, which add up to its own and are fitted to the far atoms' potential. The forms were then ranked again. HSE06 relaxed the lowest of them and further starts, with the charge +4, +3, +2, +1, 0, −1, −2, −3 or −4. Each charge's lowest state was then solved again, in every functional, with a free spin and a search for lower electronic states. A charge counts only if it stays at the defect. Its periodic images are removed by this study's own solution of Komsa and Pasquarello's model, with a Gaussian charge and a fitted dipole between layers of calculated permittivity, lined up at the far atoms. As a check, HSE06 relaxed each state again in a cell of twice the area, without that search. A layer's band edges are calculated apart, in the same functional on a k-mesh, and lined up by the potential at its inner atoms. They are the bulk material's, and lack a thin layer's confinement, though a monolayer's are those of the lone sheet. A crystal's have r²SCAN's shift from spin–orbit coupling, which nothing else has, and a glass's lie in the tails of its bands. No energy has vibrations or temperature.", "known_errors": "Against 10 measured levels of dangling bonds at Si and SiC under SiO₂, HSE06 was 0.58 eV off on average (28% of the gap). That failed our check, as it did no better between like cases than predicting no change. On Si its +1/0 levels were on average 0.31 eV too low (28%), and its 0/−1 levels 0.13 eV too high (12%). On SiC those of a C adatom over a second-layer C, which may not be the measured centre, were 2.01 eV too high (62%). Against 46 measured levels of main-group defects in bulk crystals, placed in the middle of such stacks' channels, HSE06 gave a value for 43, and was 0.13 eV off on average (7% of the gap). That missed our marks, but beat predicting no change between like cases. Against 24 measured levels of transition metals placed likewise, HSE06 was 0.18 eV off on average (13% of the gap). That passed our check. Against 9 measured levels in insulators, which are less surely assigned, HSE06 gave a value for 7, and was 0.54 eV off on average (8% of the insulator's calculated gap), mostly too low. That missed our marks, but beat predicting no change between like cases. Against 36 measured valence offsets at insulators, HSE06 was 0.73 eV off on average (36% of their size), mostly too low. That missed our marks, but beat predicting no change between like cases. HSE06's isotropic hyperfine couplings were a median of 22% from 9 measured ones. That missed our marks, but beat predicting no change between like cases. A 4×4 k-mesh moved r²SCAN's formation energies of seven defects by up to 0.03 eV (about 1%) in a stack on Si that is 12 Å wide, and a Si vacancy's by 0.18 eV (about 5%) in one of 11 Å. The search for forms had one round unless the method says two, and it can miss a lower one, above all in a glass. After one round, a harder search put some charge over 0.1 eV lower in r²SCAN in 18 of 70 random defects, by 0.55 eV on average (19% of those formation energies) and up to 1.3. After two, a third round did so in 8 of 50 others, by 0.47 eV on average (23% of those formation energies) and up to 1.0. A state with fewer than two unpaired electrons had our DFT code's light search for lower electronic states, and its standard one lowered none of 180 such states. In 139 defects, VASP's r²SCAN levels on the same structures differed by 0.02 eV on average (0.8% of the first layer's HSE06 gap).", "notes": ["In r²SCAN charge +1 lies 0.38 eV lower, by its relaxation alone, once the defect has moved to a site nearby, which isn't counted here.", "In r²SCAN charge 0 lies 0.49 eV lower, by its relaxation alone, once the defect has moved to a site nearby, which isn't counted here.", "In HSE06 these atoms have left their sites in the clean stack, by up to 3.4 Å: in charge +4, +3, +2 and +1, S2, O95 and O160. The energies and levels of such a charge include that rearrangement.", "In HSE06's charge +4, +3, +2 and +1 the stack has rebonded well beyond the defect, and an atom over 5 Å away has moved by over 1 Å. Its energy and levels include that rearrangement.", "A cell of twice the area moves HSE06's energy of charge −2 by -0.15 eV and −3 by -0.27 eV, so the values aren't converged to better than that.", "HSE06's charge 0 has opposed spins, and is a broken-symmetry state.", "At a level outside the gap of monolayer MoS₂, one of the two charges would in time give its carrier to those bands. It stays at the defect here, since this thin cell's gap is wider or its own atoms hold it.", "In HISS charge 0 has another spin than in HSE06."], "conventions": "Edges, levels and orbitals count from each functional's own valence edge of monolayer MoS₂, where that layer comes nearest to the defect. A formation energy has the Fermi level there, and exchanges atoms with bcc Mo. A solid element has its r²SCAN structure, a dense k-mesh, and no spin unless it's Cr, Mn, Fe, Co or Ni. A hybrid's energy for a metal is a doubtful zero, as the program often warned there of an unstable state, and its search lowered Co and Ni by 0.1 to 0.3 eV an atom. Atoms keep their numbers in the clean stack. The near atoms' places count from the defect's centre, with z across the layers. Each is at its periodic image nearest that, so a bond may cross the cell's edge. An IAO charge is an atom's charge in our DFT code's intrinsic atomic orbitals. A distortion leaves out any shift of the whole sheet against the film.", "the_site_in_the_clean_stack_in_HSE06": {"atoms": [{"atom": "Mo6", "bonds_angstrom": ["S 2.387", "S 2.388", "S 2.390", "S 2.391", "S 2.392", "S 2.394"], "iao_charge": 0.41}], "distances_between_its_neighbours_angstrom": [3.07, 3.08, 3.08, 3.15, 3.16, 3.16]}, "band_edges_eV": {"HSE06": {"monolayer MoS₂": {"valence": 0.0, "conduction": 2.12}, "amorphous HfO₂": {"valence": -0.82, "conduction": 4.74}}, "HISS": {"monolayer MoS₂": {"valence": 0.0, "conduction": 2.14}, "amorphous HfO₂": {"valence": -1.25, "conduction": 5.11}}, "TASK": {"monolayer MoS₂": {"valence": 0.0, "conduction": 1.76}, "amorphous HfO₂": {"valence": -0.36, "conduction": 4.96}}, "r²SCAN": {"monolayer MoS₂": {"valence": 0.0, "conduction": 1.73}, "amorphous HfO₂": {"valence": -0.41, "conduction": 4.01}}}, "lowest held charges as the Fermi level rises through the gap of monolayer MoS₂": {"HSE06": ["+3", "+2", "+1", "−1", "−2"], "HISS": ["+3", "+2", "+1", "−1", "−2"], "TASK": ["+3", "+2", "+1", "−1", "−2"], "r²SCAN": ["+3", "+2", "+1", "−1", "−2"]}, "charge_transition_levels": [{"charges": "+4/+3", "eV": {"HSE06": -0.26, "HISS": -0.39, "TASK": -0.33, "r²SCAN": -0.38}, "against monolayer MoS₂": {"under the valence edge": ["HSE06", "HISS", "TASK", "r²SCAN"]}, "in_HSE06": {"both_charges_can_be_the_lowest": true, "from the edges of monolayer MoS₂, eV": {"over_valence": -0.26, "under_conduction": 2.38}, "from the edges of amorphous HfO₂, eV": {"over_valence": 0.55, "under_conduction": 5.0}, "at the fixed atoms of charge +4": {"vertical_level_eV": -0.13, "relaxation_energy_eV": 0.13}, "at the fixed atoms of charge +3": {"vertical_level_eV": -0.59, "relaxation_energy_eV": 0.33}, "eV in a cell of twice the area": -0.26}}, {"charges": "+3/+2", "eV": {"HSE06": 0.27, "HISS": 0.27, "TASK": 0.21, "r²SCAN": 0.11}, "against monolayer MoS₂": {"in the gap": ["HSE06", "HISS", "TASK", "r²SCAN"]}, "in_HSE06": {"both_charges_can_be_the_lowest": true, "note": "The two charges differ in their bonds, so the distortion and any relaxation energy include that rebonding, which may have a barrier.", "from the edges of monolayer MoS₂, eV": {"over_valence": 0.27, "under_conduction": 1.85}, "from the edges of amorphous HfO₂, eV": {"over_valence": 1.09, "under_conduction": 4.47}, "at the fixed atoms of charge +3": {"vertical_level_eV": 0.42, "relaxation_energy_eV": 0.15}, "at the fixed atoms of charge +2": {"vertical_level_eV": -0.03, "relaxation_energy_eV": 0.3}, "eV in a cell of twice the area": 0.28}}, {"charges": "+2/+1", "eV": {"HSE06": 0.91, "HISS": 0.83, "TASK": 0.84, "r²SCAN": 0.71}, "against monolayer MoS₂": {"in the gap": ["HSE06", "HISS", "TASK", "r²SCAN"]}, "in_HSE06": {"both_charges_can_be_the_lowest": true, "mass_weighted_distortion_angstrom_root_u": 1.8, "from the edges of monolayer MoS₂, eV": {"over_valence": 0.91, "under_conduction": 1.21}, "from the edges of amorphous HfO₂, eV": {"over_valence": 1.72, "under_conduction": 3.83}, "at the fixed atoms of charge +2": {"vertical_level_eV": 1.12, "relaxation_energy_eV": 0.22}, "at the fixed atoms of charge +1": {"vertical_level_eV": 0.63, "relaxation_energy_eV": 0.27}, "eV in a cell of twice the area": 0.92}}, {"charges": "+1/0", "eV": {"HSE06": 1.21, "HISS": 1.31, "TASK": 0.93, "r²SCAN": 0.91}, "against monolayer MoS₂": {"in the gap": ["HSE06", "HISS", "TASK", "r²SCAN"]}, "in_HSE06": {"both_charges_can_be_the_lowest": false, "mass_weighted_distortion_angstrom_root_u": 26.1, "note": "The two charges differ in their bonds, so the distortion and any relaxation energy include that rebonding, which may have a barrier.", "from the edges of monolayer MoS₂, eV": {"over_valence": 1.21, "under_conduction": 0.91}, "from the edges of amorphous HfO₂, eV": {"over_valence": 2.03, "under_conduction": 3.52}, "at the fixed atoms of charge +1": {"vertical_level_eV": 1.58, "relaxation_energy_eV": 0.36}, "at the fixed atoms of charge 0": {"vertical_level_eV": 0.08, "relaxation_energy_eV": 1.13}, "eV in a cell of twice the area": 1.08}}, {"charges": "+1/−1", "eV": {"HSE06": 1.07, "HISS": 1.12, "TASK": 0.92, "r²SCAN": 0.81}, "against monolayer MoS₂": {"in the gap": ["HSE06", "HISS", "TASK", "r²SCAN"]}, "in_HSE06": {"both_charges_can_be_the_lowest": true, "mass_weighted_distortion_angstrom_root_u": 26.0, "note": "The two charges differ in their bonds, so the distortion and any relaxation energy include that rebonding, which may have a barrier.", "from the edges of monolayer MoS₂, eV": {"over_valence": 1.07, "under_conduction": 1.05}, "from the edges of amorphous HfO₂, eV": {"over_valence": 1.88, "under_conduction": 3.67}, "eV in a cell of twice the area": 0.98}}, {"charges": "0/−1", "eV": {"HSE06": 0.92, "HISS": 0.93, "TASK": 0.9, "r²SCAN": 0.7}, "against monolayer MoS₂": {"in the gap": ["HSE06", "HISS", "TASK", "r²SCAN"]}, "in_HSE06": {"both_charges_can_be_the_lowest": false, "mass_weighted_distortion_angstrom_root_u": 1.3, "from the edges of monolayer MoS₂, eV": {"over_valence": 0.92, "under_conduction": 1.2}, "from the edges of amorphous HfO₂, eV": {"over_valence": 1.74, "under_conduction": 3.81}, "at the fixed atoms of charge 0": {"vertical_level_eV": 1.12, "relaxation_energy_eV": 0.19}, "at the fixed atoms of charge −1": {"vertical_level_eV": 0.75, "relaxation_energy_eV": 0.18}, "eV in a cell of twice the area": 0.88}}, {"charges": "−1/−2", "eV": {"HSE06": 1.47, "HISS": 1.55, "TASK": 1.44, "r²SCAN": 1.22}, "against monolayer MoS₂": {"in the gap": ["HSE06", "HISS", "TASK", "r²SCAN"]}, "in_HSE06": {"both_charges_can_be_the_lowest": true, "mass_weighted_distortion_angstrom_root_u": 2.1, "from the edges of monolayer MoS₂, eV": {"over_valence": 1.47, "under_conduction": 0.65}, "from the edges of amorphous HfO₂, eV": {"over_valence": 2.29, "under_conduction": 3.27}, "at the fixed atoms of charge −1": {"vertical_level_eV": 1.68, "relaxation_energy_eV": 0.21}, "at the fixed atoms of charge −2": {"vertical_level_eV": 1.24, "relaxation_energy_eV": 0.23}, "eV in a cell of twice the area": 1.39}}, {"charges": "−2/−3", "eV": {"HSE06": 2.14, "HISS": 2.19, "TASK": 2.15, "r²SCAN": 1.83}, "against monolayer MoS₂": {"over the conduction edge": ["HSE06", "HISS", "TASK", "r²SCAN"]}, "in_HSE06": {"both_charges_can_be_the_lowest": true, "mass_weighted_distortion_angstrom_root_u": 1.7, "from the edges of monolayer MoS₂, eV": {"over_valence": 2.14, "under_conduction": -0.02}, "from the edges of amorphous HfO₂, eV": {"over_valence": 2.96, "under_conduction": 2.59}, "at the fixed atoms of charge −2": {"vertical_level_eV": 2.41, "relaxation_energy_eV": 0.27}, "at the fixed atoms of charge −3": {"vertical_level_eV": 2.01, "relaxation_energy_eV": 0.14}, "eV in a cell of twice the area": 2.03}}], "U = E(q+1) + E(q−1) − 2E(q), in eV, by q": {"+3": {"HSE06": 0.53, "HISS": 0.67, "TASK": 0.54, "r²SCAN": 0.49}, "+2": {"HSE06": 0.63, "HISS": 0.55, "TASK": 0.62, "r²SCAN": 0.6}, "+1": {"HSE06": 0.31, "HISS": 0.48, "TASK": 0.09, "r²SCAN": 0.2}, "0": {"HSE06": -0.29, "HISS": -0.38, "TASK": -0.03, "r²SCAN": -0.21}, "−1": {"HSE06": 0.55, "HISS": 0.62, "TASK": 0.54, "r²SCAN": 0.52}, "−2": {"HSE06": 0.67, "HISS": 0.64, "TASK": 0.7, "r²SCAN": 0.61}, "−3": {"r²SCAN": 0.33}}, "charge_states": [{"charge": "+4", "formation_energy_eV": {"HSE06": 5.8, "HISS": 5.79, "r²SCAN": 6.12}, "in_HSE06": {"net_spin_moment_mu_B": 0, "atoms": [{"atom": "S2", "bonds_angstrom": {"S27": 2.081, "S7": 2.085}, "bond_angles_degrees": [114.9], "iao_charge": 0.09, "iao_charge_in_the_clean_stack": -0.13}, {"atom": "S3", "bonds_angstrom": {"Mo1": 2.314, "Mo9": 2.37}, "bond_angles_degrees": [77.5], "iao_charge": -0.16, "iao_charge_in_the_clean_stack": -0.17}, {"atom": "S8", "bonds_angstrom": {"Mo20": 2.303, "Mo17": 2.329}, "bond_angles_degrees": [85.5], "iao_charge": -0.15, "iao_charge_in_the_clean_stack": -0.19}, {"atom": "S27", "bonds_angstrom": {"S2": 2.081, "Mo38": 2.446, "Mo26": 2.542}, "bond_angles_degrees": [78.0, 101.8, 106.4], "iao_charge": -0.01, "iao_charge_in_the_clean_stack": -0.18}, {"atom": "S7", "bonds_angstrom": {"S2": 2.085, "Mo17": 2.445, "Mo20": 2.534}, "bond_angles_degrees": [78.3, 101.6, 106.3], "iao_charge": -0.03, "iao_charge_in_the_clean_stack": -0.17}, {"atom": "S28", "bonds_angstrom": {"Mo26": 2.301, "Mo38": 2.317}, "bond_angles_degrees": [85.7], "iao_charge": -0.15, "iao_charge_in_the_clean_stack": -0.21}, {"atom": "Mo1", "bonds_angstrom": {"O160": 1.955, "S3": 2.314, "S31": 2.364, "S30": 2.396, "S16": 2.43, "S15": 2.448}, "iao_charge": 0.74, "iao_charge_in_the_clean_stack": 0.41}, {"atom": "Mo9", "bonds_angstrom": {"O160": 1.903, "S3": 2.37, "S4": 2.37, "S5": 2.377, "S11": 2.418, "S10": 2.469}, "iao_charge": 0.76, "iao_charge_in_the_clean_stack": 0.41}], "distances_across_the_defect_angstrom": {"S2–S27": 2.08, "S2–S7": 2.08, "S8–S28": 3.04, "S27–S28": 3.17, "S8–S7": 3.17, "S3–S8": 3.24}, "new_bonds_angstrom": {"Mo1–O160": 1.96, "S2–S7": 2.08, "S2–S27": 2.08, "Mo9–O160": 1.9, "Hf52–O143": 2.14, "Hf69–O95": 2.12, "Hf75–O132": 2.69}, "broken_bonds_angstrom": {"Mo1–S2": 3.75, "S2–Mo9": 3.75, "Hf52–O95": 3.87, "Hf69–O160": 4.71, "Hf74–O143": 3.47, "Hf75–O160": 4.74}, "largest_move_of_a_host_atom_angstrom": {"within 5 Å": 3.35, "beyond": 1.65}, "localised_orbitals": [{"eV": -0.15, "spin": "both", "filling": 0.0, "share_on_the_near_atoms": 0.74, "largest_shares": {"Mo17": 0.16, "Mo38": 0.14, "S3": 0.1, "Mo20": 0.08}}, {"eV": 0.13, "spin": "both", "filling": 0.0, "share_on_the_near_atoms": 0.77, "largest_shares": {"Mo9": 0.14, "Mo1": 0.13, "S8": 0.09, "Mo26": 0.08}}, {"eV": 0.48, "spin": "both", "filling": 0.0, "share_on_the_near_atoms": 0.78, "largest_shares": {"Mo20": 0.13, "Mo26": 0.12, "S28": 0.07, "S8": 0.07}}], "included_correction_for_periodic_images_eV": 0.94, "near_atoms_angstrom": {"S2": [0.26, -0.09, 1.78], "S28": [0.27, -1.84, -1.28], "S8": [1.73, 0.83, -1.28], "O160": [-1.79, 1.13, 1.07], "S3": [-1.49, 0.95, -1.67], "S27": [0.34, -2.17, 1.88], "S7": [2.12, 0.86, 1.87], "Mo1": [-2.97, 0.1, -0.11], "Mo9": [-1.53, 2.66, -0.03], "Mo26": [-1.31, -2.84, 0.06], "Mo20": [1.85, 2.66, 0.11], "Mo38": [1.83, -2.89, 0.08], "Mo17": [3.44, -0.05, 0.02], "S15": [-2.9, -1.77, 1.47], "S16": [-2.83, -1.84, -1.56], "S11": [0.22, 3.54, -1.44], "S10": [0.14, 3.5, 1.58], "S40": [3.35, -1.89, -1.51], "S39": [3.46, -1.91, 1.56], "S30": [-4.59, 0.92, 1.45], "S31": [-4.6, 0.9, -1.63], "S4": [-3.05, 3.65, 1.49], "S5": [-2.98, 3.69, -1.61]}}, "change of HSE06's formation energy in a cell of twice the area, eV": 0.08, "higher_forms_without_the_electronic_search": {"r²SCAN": [{"eV_higher": 0.58, "net_spin_moment_mu_B": 0, "new_bonds_angstrom": {"S2–O160": 1.51, "S7–S8": 2.1, "S18–Hf70": 3.09, "Hf69–O95": 2.12, "Hf75–O132": 2.55, "Hf89–O166": 2.72}, "broken_bonds_angstrom": {"S30–Hf70": 3.35, "Hf52–O95": 3.72, "Hf74–O143": 3.57, "Hf75–O160": 3.88}}, {"eV_higher": 0.63, "net_spin_moment_mu_B": 0, "new_bonds_angstrom": {"S2–S7": 2.18, "S2–S27": 2.18, "S2–O160": 1.48, "Hf69–O95": 2.12, "Hf75–O132": 2.56, "Hf89–O166": 2.77}, "broken_bonds_angstrom": {"Mo1–S2": 3.6, "S2–Mo9": 3.57, "Hf52–O95": 3.75, "Hf74–O143": 3.54, "Hf75–O160": 4.09}}, {"eV_higher": 0.75, "net_spin_moment_mu_B": 0, "new_bonds_angstrom": {"S2–O160": 1.51, "S7–S8": 2.1, "Hf69–O95": 2.13, "Hf75–O132": 2.58, "Hf89–O166": 2.7}, "broken_bonds_angstrom": {"Hf52–O95": 3.65, "Hf74–O143": 3.56, "Hf75–O160": 3.62}}, {"eV_higher": 0.92, "net_spin_moment_mu_B": 0, "new_bonds_angstrom": {"S2–O160": 1.52, "S7–S8": 2.07, "S18–Hf70": 3.01, "S27–S28": 2.14, "Hf69–O95": 2.12, "Hf75–O99": 2.82, "Hf75–O132": 2.55, "Hf89–O166": 2.74}, "broken_bonds_angstrom": {"S30–Hf70": 3.4, "Hf52–O95": 3.68, "Hf74–O143": 3.56, "Hf75–O160": 3.84}}]}}, {"charge": "+3", "formation_energy_eV": {"HSE06": 5.53, "HISS": 5.4, "r²SCAN": 5.74}, "in_HSE06": {"net_spin_moment_mu_B": 1, "atoms": [{"atom": "S2", "bonds_angstrom": {"S7": 2.082, "S27": 2.083}, "bond_angles_degrees": [115.4], "iao_charge": 0.09, "iao_charge_in_the_clean_stack": -0.13}, {"atom": "S3", "bonds_angstrom": {"Mo1": 2.311, "Mo9": 2.364}, "bond_angles_degrees": [77.6], "iao_charge": -0.21, "iao_charge_in_the_clean_stack": -0.17}, {"atom": "S8", "bonds_angstrom": {"Mo20": 2.274, "Mo17": 2.368}, "bond_angles_degrees": [85.8], "iao_charge": -0.17, "iao_charge_in_the_clean_stack": -0.19}, {"atom": "S27", "bonds_angstrom": {"S2": 2.083, "Mo38": 2.445, "Mo26": 2.545}, "bond_angles_degrees": [78.5, 106.5, 110.3], "iao_charge": -0.03, "iao_charge_in_the_clean_stack": -0.18}, {"atom": "S7", "bonds_angstrom": {"S2": 2.082, "Mo17": 2.446, "Mo20": 2.537}, "bond_angles_degrees": [78.7, 105.8, 110.1], "iao_charge": -0.05, "iao_charge_in_the_clean_stack": -0.17}, {"atom": "S28", "bonds_angstrom": {"Mo26": 2.267, "Mo38": 2.364}, "bond_angles_degrees": [85.9], "iao_charge": -0.18, "iao_charge_in_the_clean_stack": -0.21}, {"atom": "Mo17", "bonds_angstrom": {"S8": 2.368, "S18": 2.377, "S40": 2.387, "S39": 2.393, "S19": 2.393, "S7": 2.446}, "iao_charge": 0.47, "iao_charge_in_the_clean_stack": 0.41}, {"atom": "Mo38", "bonds_angstrom": {"S28": 2.364, "S25": 2.375, "S39": 2.385, "S40": 2.393, "S24": 2.394, "S27": 2.445}, "iao_charge": 0.47, "iao_charge_in_the_clean_stack": 0.41}], "distances_across_the_defect_angstrom": {"S2–S7": 2.08, "S2–S27": 2.08, "S8–S28": 2.92, "S8–S7": 3.14, "S27–S28": 3.15, "S3–S8": 3.27}, "new_bonds_angstrom": {"Mo1–O160": 1.94, "S2–S7": 2.08, "S2–S27": 2.08, "Mo9–O160": 1.9, "Hf52–O143": 2.13, "Hf69–O95": 2.12, "Hf75–O132": 2.67, "Hf89–O166": 2.8}, "broken_bonds_angstrom": {"Mo1–S2": 3.91, "S2–Mo9": 3.89, "Hf52–O95": 3.87, "Hf69–O160": 4.72, "Hf74–O143": 3.51, "Hf75–O160": 4.76}, "largest_move_of_a_host_atom_angstrom": {"within 5 Å": 3.37, "beyond": 1.65}, "hirshfeld_spins": {"Mo17": 0.38, "Mo38": 0.34, "S3": 0.12}, "hyperfine_couplings_MHz": [{"atom": "Mo17", "isotope": "Mo-95", "isotropic": 33.0, "principal_values": [13.5, 30.9, 54.6]}, {"atom": "Mo38", "isotope": "Mo-95", "isotropic": 30.0, "principal_values": [14.8, 26.4, 49.0]}, {"atom": "S3", "isotope": "S-33", "isotropic": 5.8, "principal_values": [-9.2, -7.1, 33.7]}, {"atom": "S28", "isotope": "S-33", "isotropic": 0.6, "principal_values": [-4.8, -1.9, 8.7]}], "localised_orbitals": [{"eV": -0.81, "spin": "up", "filling": 1.0, "share_on_the_near_atoms": 0.56, "largest_shares": {"S2": 0.13, "S27": 0.06, "S7": 0.05, "O160": 0.04}}, {"eV": -0.69, "spin": "down", "filling": 1.0, "share_on_the_near_atoms": 0.57, "largest_shares": {"S3": 0.27, "O160": 0.06}}, {"eV": -0.49, "spin": "up", "filling": 1.0, "share_on_the_near_atoms": 0.69, "largest_shares": {"S3": 0.15, "Mo17": 0.12, "Mo38": 0.11, "S28": 0.06}}, {"eV": 0.39, "spin": "down", "filling": 0.0, "share_on_the_near_atoms": 0.75, "largest_shares": {"Mo17": 0.15, "Mo38": 0.14, "Mo20": 0.1, "Mo26": 0.09}}, {"eV": 0.62, "spin": "up", "filling": 0.0, "share_on_the_near_atoms": 0.75, "largest_shares": {"Mo9": 0.14, "S8": 0.1, "Mo1": 0.1, "Mo20": 0.09}}, {"eV": 0.67, "spin": "down", "filling": 0.0, "share_on_the_near_atoms": 0.78, "largest_shares": {"Mo9": 0.16, "Mo1": 0.14, "S8": 0.1, "S28": 0.09}}], "included_correction_for_periodic_images_eV": 0.58, "near_atoms_angstrom": {"S2": [0.27, -0.03, 2.04], "S28": [0.27, -1.71, -1.21], "S8": [1.66, 0.85, -1.19], "S3": [-1.57, 1.06, -1.72], "S27": [0.33, -2.11, 1.91], "Mo1": [-2.98, 0.17, -0.13], "S7": [2.11, 0.93, 1.92], "Mo26": [-1.28, -2.77, 0.06], "Mo9": [-1.54, 2.72, -0.04], "Mo20": [1.85, 2.7, 0.12], "Mo38": [1.87, -2.81, 0.14], "Mo17": [3.44, -0.03, 0.1], "S15": [-2.88, -1.69, 1.45], "S16": [-2.82, -1.77, -1.57], "S11": [0.22, 3.59, -1.43], "S40": [3.36, -1.84, -1.46], "S39": [3.5, -1.88, 1.62], "S25": [1.78, -4.59, -1.43], "S19": [4.9, 0.91, -1.55], "S24": [1.83, -4.67, 1.64], "S18": [5.05, 0.94, 1.55]}}, "change of HSE06's formation energy in a cell of twice the area, eV": 0.09, "higher_forms_without_the_electronic_search": {"r²SCAN": [{"eV_higher": 0.51, "net_spin_moment_mu_B": 1, "new_bonds_angstrom": {"S2–O160": 1.52, "S7–S8": 2.07, "S18–Hf70": 3.05, "Hf69–O95": 2.13, "Hf75–O132": 2.55, "Hf89–O166": 2.71}, "broken_bonds_angstrom": {"S30–Hf70": 3.3, "Hf52–O95": 3.69, "Hf74–O143": 3.59, "Hf75–O160": 3.83}}, {"eV_higher": 0.57, "net_spin_moment_mu_B": 3, "new_bonds_angstrom": {"S2–O160": 1.52, "S7–S8": 2.09, "S18–Hf70": 3.04, "Hf69–O95": 2.13, "Hf75–O132": 2.54, "Hf89–O166": 2.71}, "broken_bonds_angstrom": {"S30–Hf70": 3.29, "Hf52–O95": 3.67, "Hf74–O143": 3.59, "Hf75–O160": 3.8}}, {"eV_higher": 0.71, "net_spin_moment_mu_B": 1, "new_bonds_angstrom": {"S2–S7": 2.16, "S2–S27": 2.16, "S2–O160": 1.49, "Hf69–O95": 2.12, "Hf75–O132": 2.56, "Hf89–O166": 2.76}, "broken_bonds_angstrom": {"Mo1–S2": 3.6, "S2–Mo9": 3.58, "Hf52–O95": 3.73, "Hf74–O143": 3.55, "Hf75–O160": 4.04}}]}}, {"charge": "+2", "formation_energy_eV": {"HSE06": 5.81, "HISS": 5.67, "r²SCAN": 5.86}, "in_HSE06": {"net_spin_moment_mu_B": 0, "atoms": [{"atom": "S2", "bonds_angstrom": {"S7": 2.078, "S27": 2.08, "Hf69": 3.08}, "bond_angles_degrees": [98.5, 99.1, 114.3], "iao_charge": 0.09, "iao_charge_in_the_clean_stack": -0.13}, {"atom": "S3", "bonds_angstrom": {"Mo1": 2.312, "Mo9": 2.363}, "bond_angles_degrees": [77.7], "iao_charge": -0.26, "iao_charge_in_the_clean_stack": -0.17}, {"atom": "S8", "bonds_angstrom": {"Mo20": 2.255, "Mo17": 2.386}, "bond_angles_degrees": [86.6], "iao_charge": -0.17, "iao_charge_in_the_clean_stack": -0.19}, {"atom": "S27", "bonds_angstrom": {"S2": 2.08, "Mo38": 2.448, "Mo26": 2.546}, "bond_angles_degrees": [79.0, 108.8, 112.1], "iao_charge": -0.05, "iao_charge_in_the_clean_stack": -0.18}, {"atom": "S7", "bonds_angstrom": {"S2": 2.078, "Mo17": 2.45, "Mo20": 2.536}, "bond_angles_degrees": [79.3, 108.2, 112.0], "iao_charge": -0.07, "iao_charge_in_the_clean_stack": -0.17}, {"atom": "S28", "bonds_angstrom": {"Mo26": 2.243, "Mo38": 2.386}, "bond_angles_degrees": [86.7], "iao_charge": -0.17, "iao_charge_in_the_clean_stack": -0.21}, {"atom": "Mo1", "bonds_angstrom": {"O160": 1.938, "S3": 2.312, "S31": 2.361, "S30": 2.405, "S16": 2.415, "S15": 2.432}, "iao_charge": 0.74, "iao_charge_in_the_clean_stack": 0.41}, {"atom": "Mo9", "bonds_angstrom": {"O160": 1.896, "S3": 2.363, "S5": 2.371, "S4": 2.373, "S11": 2.402, "S10": 2.463}, "iao_charge": 0.76, "iao_charge_in_the_clean_stack": 0.41}], "distances_across_the_defect_angstrom": {"S2–S7": 2.08, "S2–S27": 2.08, "S8–S28": 2.84, "S8–S7": 3.1, "S27–S28": 3.11, "S3–S8": 3.29}, "new_bonds_angstrom": {"Mo1–O160": 1.94, "S2–S7": 2.08, "S2–S27": 2.08, "S2–Hf69": 3.08, "Mo9–O160": 1.9, "Hf52–O143": 2.13, "Hf69–O95": 2.12, "Hf75–O132": 2.65, "Hf89–O166": 2.76}, "broken_bonds_angstrom": {"Mo1–S2": 3.98, "S2–Mo9": 3.96, "Hf52–O95": 3.85, "Hf69–O160": 4.73, "Hf73–O141": 2.96, "Hf74–O143": 3.55, "Hf75–O160": 4.77}, "largest_move_of_a_host_atom_angstrom": {"within 5 Å": 3.38, "beyond": 1.65}, "localised_orbitals": [{"eV": 0.06, "spin": "both", "filling": 1.0, "share_on_the_near_atoms": 0.73, "largest_shares": {"Mo17": 0.17, "Mo38": 0.16, "S3": 0.13, "S28": 0.04}}, {"eV": 1.07, "spin": "both", "filling": 0.0, "share_on_the_near_atoms": 0.76, "largest_shares": {"Mo9": 0.15, "S8": 0.12, "Mo20": 0.11, "Mo1": 0.07}}, {"eV": 1.15, "spin": "both", "filling": 0.0, "share_on_the_near_atoms": 0.78, "largest_shares": {"Mo26": 0.14, "Mo1": 0.12, "Mo20": 0.1, "S28": 0.1}}], "included_correction_for_periodic_images_eV": 0.22, "near_atoms_angstrom": {"S28": [0.26, -1.63, -1.15], "S8": [1.61, 0.86, -1.12], "S2": [0.26, 0.0, 2.17], "O160": [-1.77, 1.19, 1.01], "S3": [-1.61, 1.12, -1.75], "S27": [0.33, -2.07, 1.93], "Mo1": [-2.98, 0.2, -0.13], "S7": [2.09, 0.95, 1.94], "Mo26": [-1.27, -2.74, 0.06], "Mo9": [-1.54, 2.75, -0.04], "Mo20": [1.84, 2.72, 0.14], "Mo38": [1.91, -2.74, 0.18], "Mo17": [3.43, -0.05, 0.14], "S15": [-2.87, -1.65, 1.44], "S16": [-2.81, -1.74, -1.57], "S11": [0.22, 3.63, -1.42], "S10": [0.11, 3.57, 1.59], "S40": [3.36, -1.81, -1.45], "S39": [3.53, -1.86, 1.66], "S30": [-4.6, 1.0, 1.46], "S31": [-4.64, 0.99, -1.61], "S4": [-3.05, 3.74, 1.49], "S5": [-3.0, 3.79, -1.59], "Hf69": [0.06, 0.12, 5.24]}}, "change of HSE06's formation energy in a cell of twice the area, eV": 0.09, "higher_forms_without_the_electronic_search": {"r²SCAN": [{"eV_higher": 0.44, "net_spin_moment_mu_B": 0, "new_bonds_angstrom": {"S2–O160": 1.57, "Hf69–O95": 2.14}, "broken_bonds_angstrom": {"Hf52–O95": 3.41}}, {"eV_higher": 0.54, "net_spin_moment_mu_B": 2, "new_bonds_angstrom": {"S2–O160": 1.57, "Hf69–O95": 2.14}, "broken_bonds_angstrom": {"Hf52–O95": 3.4}}, {"eV_higher": 1.82, "net_spin_moment_mu_B": 0, "new_bonds_angstrom": {"S27–S28": 2.09}}, {"eV_higher": 1.89, "net_spin_moment_mu_B": 0, "new_bonds_angstrom": {"S7–S8": 2.09}}, {"eV_higher": 2.12, "net_spin_moment_mu_B": 0, "new_bonds_angstrom": {"S2–S7": 2.09, "S2–S27": 2.09}, "broken_bonds_angstrom": {"Mo1–S2": 3.73, "S2–Mo9": 3.73}}]}}, {"charge": "+1", "formation_energy_eV": {"HSE06": 6.71, "HISS": 6.5, "r²SCAN": 6.56}, "in_HSE06": {"net_spin_moment_mu_B": 1, "atoms": [{"atom": "S2", "bonds_angstrom": {"S7": 2.075, "S27": 2.08, "Hf69": 2.989}, "bond_angles_degrees": [100.6, 101.0, 114.4], "iao_charge": 0.09, "iao_charge_in_the_clean_stack": -0.13}, {"atom": "S3", "bonds_angstrom": {"Mo1": 2.303, "Mo9": 2.376}, "bond_angles_degrees": [77.8], "iao_charge": -0.28, "iao_charge_in_the_clean_stack": -0.17}, {"atom": "S8", "bonds_angstrom": {"Mo20": 2.306, "Mo17": 2.392}, "bond_angles_degrees": [86.0], "iao_charge": -0.26, "iao_charge_in_the_clean_stack": -0.19}, {"atom": "S27", "bonds_angstrom": {"S2": 2.08, "Mo38": 2.443, "Mo26": 2.534}, "bond_angles_degrees": [79.3, 109.8, 113.5], "iao_charge": -0.06, "iao_charge_in_the_clean_stack": -0.18}, {"atom": "S7", "bonds_angstrom": {"S2": 2.075, "Mo17": 2.456, "Mo20": 2.521}, "bond_angles_degrees": [80.1, 111.6, 114.0], "iao_charge": -0.09, "iao_charge_in_the_clean_stack": -0.17}, {"atom": "S28", "bonds_angstrom": {"Mo26": 2.242, "Mo38": 2.374}, "bond_angles_degrees": [86.9], "iao_charge": -0.17, "iao_charge_in_the_clean_stack": -0.21}, {"atom": "Mo9", "bonds_angstrom": {"O160": 1.938, "S5": 2.371, "S3": 2.376, "S11": 2.381, "S4": 2.383, "S10": 2.453}, "iao_charge": 0.69, "iao_charge_in_the_clean_stack": 0.41}, {"atom": "Mo1", "bonds_angstrom": {"O160": 1.9, "S3": 2.303, "S31": 2.365, "S30": 2.411, "S16": 2.433, "S15": 2.439}, "iao_charge": 0.75, "iao_charge_in_the_clean_stack": 0.41}], "distances_across_the_defect_angstrom": {"S2–S7": 2.07, "S2–S27": 2.08, "S8–S28": 2.84, "S27–S28": 3.1, "S8–S7": 3.12, "S3–S8": 3.23}, "new_bonds_angstrom": {"Mo1–O160": 1.9, "S2–S7": 2.07, "S2–S27": 2.08, "S2–Hf69": 2.99, "Mo9–O160": 1.94, "Hf52–O143": 2.12, "Hf69–O95": 2.11, "Hf75–O132": 2.66, "Hf89–O166": 2.74}, "broken_bonds_angstrom": {"Mo1–S2": 3.98, "S2–Mo9": 4.02, "Hf52–O95": 3.84, "Hf69–O160": 4.71, "Hf73–O141": 3.04, "Hf74–O143": 3.56, "Hf75–O160": 4.76}, "largest_move_of_a_host_atom_angstrom": {"within 5 Å": 3.37, "beyond": 1.65}, "hirshfeld_spins": {"Mo9": 0.34, "S8": 0.22, "Mo20": 0.22, "Mo38": 0.13}, "hyperfine_couplings_MHz": [{"atom": "S8", "isotope": "S-33", "isotropic": 12.9, "principal_values": [-14.6, -10.8, 64.0]}, {"atom": "Mo9", "isotope": "Mo-95", "isotropic": 29.3, "principal_values": [10.7, 27.4, 49.9]}, {"atom": "Mo20", "isotope": "Mo-95", "isotropic": 25.6, "principal_values": [15.7, 22.8, 38.4]}, {"atom": "S28", "isotope": "S-33", "isotropic": 13.1, "principal_values": [2.8, 17.7, 18.7]}], "localised_orbitals": [{"eV": -0.08, "spin": "down", "filling": 1.0, "share_on_the_near_atoms": 0.57, "largest_shares": {"S3": 0.09, "S2": 0.07, "S8": 0.06, "Mo9": 0.05}}, {"eV": 0.42, "spin": "up", "filling": 1.0, "share_on_the_near_atoms": 0.74, "largest_shares": {"S3": 0.16, "Mo38": 0.15, "Mo17": 0.13, "S28": 0.05}}, {"eV": 0.51, "spin": "down", "filling": 1.0, "share_on_the_near_atoms": 0.74, "largest_shares": {"Mo17": 0.18, "Mo38": 0.14, "S3": 0.12, "S8": 0.06}}, {"eV": 0.72, "spin": "up", "filling": 1.0, "share_on_the_near_atoms": 0.77, "largest_shares": {"S8": 0.18, "Mo9": 0.17, "Mo20": 0.14, "Mo38": 0.05}}, {"eV": 1.5, "spin": "up", "filling": 0.0, "share_on_the_near_atoms": 0.77, "largest_shares": {"Mo26": 0.17, "S28": 0.15, "Mo1": 0.13, "Mo20": 0.05}}, {"eV": 1.57, "spin": "down", "filling": 0.0, "share_on_the_near_atoms": 0.75, "largest_shares": {"Mo26": 0.21, "S28": 0.11, "Mo1": 0.1, "Mo20": 0.06}}, {"eV": 1.69, "spin": "down", "filling": 0.0, "share_on_the_near_atoms": 0.76, "largest_shares": {"S8": 0.15, "Mo9": 0.15, "Mo20": 0.12, "Mo1": 0.09}}], "included_correction_for_periodic_images_eV": -0.12, "near_atoms_angstrom": {"S28": [0.26, -1.61, -1.14], "S8": [1.6, 0.89, -1.18], "S2": [0.23, -0.01, 2.24], "O160": [-1.77, 1.2, 1.02], "S3": [-1.57, 1.14, -1.7], "S27": [0.31, -2.06, 1.92], "S7": [2.02, 0.98, 1.91], "Mo1": [-2.98, 0.27, -0.1], "Mo26": [-1.28, -2.72, 0.07], "Mo9": [-1.52, 2.82, -0.02], "Mo20": [1.78, 2.77, 0.14], "Mo38": [1.89, -2.72, 0.18], "Mo17": [3.4, 0.0, 0.13], "S15": [-2.87, -1.61, 1.45], "S16": [-2.81, -1.68, -1.55], "S11": [0.2, 3.69, -1.42], "S10": [0.11, 3.64, 1.62], "S40": [3.35, -1.77, -1.44], "S39": [3.51, -1.81, 1.66], "S30": [-4.62, 1.04, 1.48], "S31": [-4.65, 1.04, -1.6], "S4": [-3.06, 3.78, 1.52], "S5": [-3.01, 3.82, -1.57], "Hf69": [0.08, 0.11, 5.22]}}, "change of HSE06's formation energy in a cell of twice the area, eV": 0.1, "higher_forms_without_the_electronic_search": {"HSE06": [{"eV_higher": 0.12, "net_spin_moment_mu_B": 1, "new_bonds_angstrom": {"S2–O160": 1.58, "Hf69–O95": 2.14}, "broken_bonds_angstrom": {"Hf52–O95": 3.37}}], "r²SCAN": [{"eV_higher": 0.07, "net_spin_moment_mu_B": 1, "new_bonds_angstrom": {"S2–O160": 1.59, "Hf69–O95": 2.15}, "broken_bonds_angstrom": {"Hf52–O95": 3.29}}, {"eV_higher": 0.24, "net_spin_moment_mu_B": 1, "new_bonds_angstrom": {"S2–O160": 1.59, "S7–S8": 2.05, "Hf69–O95": 2.14}, "broken_bonds_angstrom": {"Hf52–O95": 3.36}}, {"eV_higher": 0.41, "net_spin_moment_mu_B": 1, "new_bonds_angstrom": {"S2–O160": 1.56, "Hf69–O95": 2.12, "Hf75–O132": 2.49, "Hf89–O166": 2.45, "Hf93–O130": 2.41}, "broken_bonds_angstrom": {"Hf52–O95": 3.69, "Hf73–O141": 3.17, "Hf74–O143": 3.71, "Hf75–O160": 3.99}}, {"eV_higher": 0.56, "net_spin_moment_mu_B": 1, "new_bonds_angstrom": {"S7–O160": 1.58, "S27–S28": 2.05, "Hf69–O95": 2.1, "Hf73–O137": 2.74, "Hf75–O132": 2.47, "Hf89–O166": 2.38, "Hf93–O130": 2.38}, "broken_bonds_angstrom": {"Hf52–O95": 3.82, "Hf73–O141": 3.26, "Hf74–O143": 3.8, "Hf75–O160": 4.65}}, {"eV_higher": 0.72, "net_spin_moment_mu_B": 1, "new_bonds_angstrom": {"S2–S3": 2.11}}, {"eV_higher": 0.77, "net_spin_moment_mu_B": 1}, {"eV_higher": 0.94, "net_spin_moment_mu_B": 1, "new_bonds_angstrom": {"S27–S28": 2.07}}, {"eV_higher": 0.97, "net_spin_moment_mu_B": 1, "new_bonds_angstrom": {"S7–S8": 2.08}}, {"eV_higher": 1.38, "net_spin_moment_mu_B": 1, "new_bonds_angstrom": {"S2–S7": 2.09, "S2–S27": 2.08}, "broken_bonds_angstrom": {"Mo1–S2": 3.72, "S2–Mo9": 3.77}}]}}, {"charge": "0", "formation_energy_eV": {"HSE06": 7.92, "HISS": 7.81, "r²SCAN": 7.48}, "in_HSE06": {"net_spin_moment_mu_B": 0, "atoms": [{"atom": "S2", "bonds_angstrom": {"S3": 2.057, "Mo9": 2.394, "Mo1": 2.413}, "bond_angles_degrees": [63.6, 64.4, 88.3], "iao_charge": 0.09, "iao_charge_in_the_clean_stack": -0.13}, {"atom": "S3", "bonds_angstrom": {"S2": 2.057, "Mo1": 2.376, "Mo9": 2.391}, "bond_angles_degrees": [64.6, 65.5, 89.2], "iao_charge": 0.05, "iao_charge_in_the_clean_stack": -0.17}, {"atom": "S8", "bonds_angstrom": {"Mo17": 2.295, "Mo20": 2.387}, "bond_angles_degrees": [82.7], "iao_charge": -0.28, "iao_charge_in_the_clean_stack": -0.19}, {"atom": "S27", "bonds_angstrom": {"Mo38": 2.288, "Mo26": 2.397}, "bond_angles_degrees": [83.3], "iao_charge": -0.27, "iao_charge_in_the_clean_stack": -0.18}, {"atom": "S7", "bonds_angstrom": {"Mo20": 2.33, "Mo17": 2.373}, "bond_angles_degrees": [82.3], "iao_charge": -0.3, "iao_charge_in_the_clean_stack": -0.17}, {"atom": "S28", "bonds_angstrom": {"Mo26": 2.326, "Mo38": 2.386}, "bond_angles_degrees": [82.7], "iao_charge": -0.33, "iao_charge_in_the_clean_stack": -0.21}, {"atom": "Mo9", "bonds_angstrom": {"S4": 2.356, "S5": 2.37, "S11": 2.381, "S3": 2.391, "S2": 2.394, "S10": 2.399}, "iao_charge": 0.43, "iao_charge_in_the_clean_stack": 0.41}, {"atom": "Mo1", "bonds_angstrom": {"S31": 2.358, "S15": 2.362, "S30": 2.367, "S3": 2.376, "S16": 2.405, "S2": 2.413}, "iao_charge": 0.43, "iao_charge_in_the_clean_stack": 0.41}], "distances_across_the_defect_angstrom": {"S2–S3": 2.06, "S3–S8": 2.99, "S2–S27": 2.99, "S3–S28": 3.05, "S2–S7": 3.08, "S27–S28": 3.1}, "new_bonds_angstrom": {"S2–S3": 2.06}, "largest_move_of_a_host_atom_angstrom": {"within 5 Å": 0.82, "beyond": 0.41}, "hirshfeld_spins": {"Mo9": 0.53, "Mo1": -0.53, "Mo20": 0.2, "Mo26": -0.19}, "localised_orbitals": [{"eV": 0.07, "spin": "down", "filling": 1.0, "share_on_the_near_atoms": 0.67, "largest_shares": {"S7": 0.17, "Mo1": 0.15, "Mo26": 0.08, "S28": 0.04}}, {"eV": 0.08, "spin": "up", "filling": 1.0, "share_on_the_near_atoms": 0.66, "largest_shares": {"S28": 0.15, "Mo9": 0.14, "Mo20": 0.08, "Mo26": 0.04}}, {"eV": 0.16, "spin": "down", "filling": 1.0, "share_on_the_near_atoms": 0.77, "largest_shares": {"S28": 0.22, "S7": 0.15, "S8": 0.15, "S27": 0.09}}, {"eV": 0.17, "spin": "up", "filling": 1.0, "share_on_the_near_atoms": 0.78, "largest_shares": {"S7": 0.27, "S27": 0.13, "S28": 0.12, "S8": 0.09}}, {"eV": 1.08, "spin": "up", "filling": 0.0, "share_on_the_near_atoms": 0.76, "largest_shares": {"Mo26": 0.14, "Mo38": 0.13, "Mo1": 0.11, "S8": 0.07}}, {"eV": 1.1, "spin": "down", "filling": 0.0, "share_on_the_near_atoms": 0.75, "largest_shares": {"Mo20": 0.15, "Mo17": 0.14, "Mo9": 0.1, "S27": 0.07}}, {"eV": 1.46, "spin": "up", "filling": 0.0, "share_on_the_near_atoms": 0.76, "largest_shares": {"Mo17": 0.18, "Mo1": 0.17, "S28": 0.06, "Mo26": 0.05}}], "included_correction_for_periodic_images_eV": 0.0, "near_atoms_angstrom": {"S3": [-1.13, 0.85, -0.96], "S2": [-1.14, 0.85, 1.1], "S27": [0.11, -1.84, 1.51], "S28": [0.08, -1.88, -1.59], "S8": [1.8, 1.1, -1.48], "S7": [1.87, 1.18, 1.62], "Mo26": [-1.47, -2.71, -0.07], "Mo38": [1.64, -2.68, 0.03], "Mo1": [-3.16, 0.08, 0.02], "Mo17": [3.32, 0.23, 0.0], "Mo9": [-1.49, 2.98, 0.07], "Mo20": [1.79, 2.92, 0.07], "S15": [-3.04, -1.77, 1.48], "S16": [-3.03, -1.71, -1.59], "S40": [3.2, -1.65, -1.5], "S39": [3.25, -1.66, 1.52], "S11": [0.15, 3.75, -1.47], "S10": [0.16, 3.79, 1.61], "S31": [-4.62, 1.05, -1.55], "S30": [-4.68, 1.03, 1.56], "S5": [-3.04, 3.76, -1.55], "S4": [-3.08, 3.81, 1.59]}}, "change of HSE06's formation energy in a cell of twice the area, eV": -0.03, "higher_forms_without_the_electronic_search": {"HSE06": [{"eV_higher": 0.11, "net_spin_moment_mu_B": 0, "new_bonds_angstrom": {"S2–O160": 1.61, "Hf69–O95": 2.15}, "broken_bonds_angstrom": {"Hf52–O95": 3.28}}], "r²SCAN": [{"eV_higher": 0.05, "net_spin_moment_mu_B": 0, "new_bonds_angstrom": {"S2–S3": 2.06}}, {"eV_higher": 0.12, "net_spin_moment_mu_B": 0, "new_bonds_angstrom": {"S2–O160": 1.63, "Hf69–O95": 2.17}, "broken_bonds_angstrom": {"Hf52–O95": 3.16}}, {"eV_higher": 0.16, "net_spin_moment_mu_B": 0}, {"eV_higher": 0.23, "net_spin_moment_mu_B": 0, "new_bonds_angstrom": {"S27–S28": 2.04}}, {"eV_higher": 0.42, "net_spin_moment_mu_B": 2, "new_bonds_angstrom": {"S2–S3": 2.1, "S7–S8": 2.08}}, {"eV_higher": 0.47, "net_spin_moment_mu_B": 2, "new_bonds_angstrom": {"Mo1–O160": 1.93, "S2–S7": 2.1, "S2–S27": 2.1, "S2–Hf69": 2.83, "Mo9–O160": 1.92, "Hf69–O95": 2.1, "Hf75–O132": 2.52, "Hf89–O166": 2.53, "Hf93–O130": 2.45}, "broken_bonds_angstrom": {"Mo1–S2": 4.05, "S2–Mo9": 4.05, "Hf52–O95": 3.81, "Hf69–O160": 4.66, "Hf73–O141": 3.27, "Hf74–O143": 3.68, "Hf75–O160": 4.88}}, {"eV_higher": 0.55, "net_spin_moment_mu_B": 0, "new_bonds_angstrom": {"S2–S3": 2.1, "S27–S28": 2.08, "Hf58–O159": 2.56}}, {"eV_higher": 0.63, "net_spin_moment_mu_B": 0, "new_bonds_angstrom": {"S7–O160": 1.57, "Hf69–O95": 2.1, "Hf73–O137": 2.72, "Hf75–O132": 2.46, "Hf89–O166": 2.39, "Hf93–O130": 2.38}, "broken_bonds_angstrom": {"Hf52–O95": 3.78, "Hf73–O141": 3.26, "Hf74–O143": 3.79, "Hf75–O160": 4.6}}, {"eV_higher": 0.95, "net_spin_moment_mu_B": 0, "new_bonds_angstrom": {"S2–S7": 2.09, "S2–S27": 2.08}, "broken_bonds_angstrom": {"Mo1–S2": 3.72, "S2–Mo9": 3.78}}]}}, {"charge": "−1", "formation_energy_eV": {"HSE06": 8.85, "HISS": 8.73, "r²SCAN": 8.18}, "in_HSE06": {"net_spin_moment_mu_B": 1, "atoms": [{"atom": "S2", "bonds_angstrom": {"S3": 2.035, "Mo9": 2.394, "Mo1": 2.413}, "bond_angles_degrees": [64.0, 64.9, 88.3], "iao_charge": 0.09, "iao_charge_in_the_clean_stack": -0.13}, {"atom": "S3", "bonds_angstrom": {"S2": 2.035, "Mo1": 2.38, "Mo9": 2.395}, "bond_angles_degrees": [64.8, 65.7, 89.0], "iao_charge": 0.06, "iao_charge_in_the_clean_stack": -0.17}, {"atom": "S8", "bonds_angstrom": {"Mo17": 2.335, "Mo20": 2.343}, "bond_angles_degrees": [83.0], "iao_charge": -0.32, "iao_charge_in_the_clean_stack": -0.19}, {"atom": "S27", "bonds_angstrom": {"Mo38": 2.325, "Mo26": 2.356}, "bond_angles_degrees": [83.6], "iao_charge": -0.3, "iao_charge_in_the_clean_stack": -0.18}, {"atom": "S7", "bonds_angstrom": {"Mo17": 2.346, "Mo20": 2.347}, "bond_angles_degrees": [82.7], "iao_charge": -0.31, "iao_charge_in_the_clean_stack": -0.17}, {"atom": "S28", "bonds_angstrom": {"Mo26": 2.347, "Mo38": 2.355}, "bond_angles_degrees": [83.2], "iao_charge": -0.35, "iao_charge_in_the_clean_stack": -0.21}, {"atom": "Mo9", "bonds_angstrom": {"S4": 2.359, "S5": 2.37, "S11": 2.384, "S2": 2.394, "S3": 2.395, "S10": 2.398}, "iao_charge": 0.41, "iao_charge_in_the_clean_stack": 0.41}, {"atom": "Mo1", "bonds_angstrom": {"S31": 2.36, "S15": 2.366, "S30": 2.373, "S3": 2.38, "S16": 2.397, "S2": 2.413}, "iao_charge": 0.39, "iao_charge_in_the_clean_stack": 0.41}], "distances_across_the_defect_angstrom": {"S2–S3": 2.03, "S2–S27": 2.98, "S3–S8": 2.98, "S3–S28": 3.01, "S2–S7": 3.03, "S27–S28": 3.08}, "new_bonds_angstrom": {"S2–S3": 2.03}, "largest_move_of_a_host_atom_angstrom": {"within 5 Å": 0.78, "beyond": 0.36}, "hirshfeld_spins": {"Mo9": 0.55, "Mo1": 0.51, "Mo38": -0.19, "Mo17": -0.17}, "hyperfine_couplings_MHz": [{"atom": "Mo9", "isotope": "Mo-95", "isotropic": 50.1, "principal_values": [18.5, 50.5, 81.2]}, {"atom": "Mo1", "isotope": "Mo-95", "isotropic": 47.3, "principal_values": [16.5, 49.4, 76.1]}, {"atom": "Mo38", "isotope": "Mo-95", "isotropic": -20.6, "principal_values": [-30.9, -18.0, -12.9]}, {"atom": "Mo17", "isotope": "Mo-95", "isotropic": -21.0, "principal_values": [-30.2, -18.8, -13.9]}], "localised_orbitals": [{"eV": 0.51, "spin": "down", "filling": 1.0, "share_on_the_near_atoms": 0.8, "largest_shares": {"S7": 0.17, "S8": 0.16, "S28": 0.13, "S27": 0.13}}, {"eV": 0.55, "spin": "up", "filling": 1.0, "share_on_the_near_atoms": 0.79, "largest_shares": {"S7": 0.2, "S27": 0.17, "S28": 0.17, "S8": 0.15}}, {"eV": 0.68, "spin": "down", "filling": 1.0, "share_on_the_near_atoms": 0.79, "largest_shares": {"S28": 0.2, "S7": 0.18, "S27": 0.17, "S8": 0.12}}, {"eV": 0.81, "spin": "down", "filling": 1.0, "share_on_the_near_atoms": 0.73, "largest_shares": {"Mo26": 0.12, "Mo20": 0.11, "Mo38": 0.09, "Mo17": 0.09}}, {"eV": 1.64, "spin": "down", "filling": 0.0, "share_on_the_near_atoms": 0.76, "largest_shares": {"Mo1": 0.13, "Mo26": 0.1, "Mo20": 0.09, "Mo9": 0.09}}, {"eV": 1.78, "spin": "up", "filling": 0.0, "share_on_the_near_atoms": 0.78, "largest_shares": {"Mo17": 0.2, "Mo38": 0.18, "Mo1": 0.04, "Mo9": 0.04}}, {"eV": 1.87, "spin": "down", "filling": 0.0, "share_on_the_near_atoms": 0.74, "largest_shares": {"Mo9": 0.14, "Mo38": 0.11, "Mo17": 0.08, "Mo1": 0.08}}], "included_correction_for_periodic_images_eV": 0.06, "near_atoms_angstrom": {"S3": [-1.16, 0.84, -0.98], "S2": [-1.15, 0.84, 1.06], "S27": [0.03, -1.85, 1.51], "S28": [0.05, -1.85, -1.57], "S8": [1.75, 1.14, -1.5], "S7": [1.82, 1.16, 1.58], "Mo38": [1.61, -2.66, 0.0], "Mo26": [-1.51, -2.72, -0.05], "Mo1": [-3.19, 0.07, 0.01], "Mo17": [3.28, 0.21, 0.0], "Mo9": [-1.52, 2.98, 0.04], "Mo20": [1.76, 2.92, 0.03], "S16": [-3.06, -1.71, -1.59], "S15": [-3.08, -1.78, 1.48], "S40": [3.18, -1.64, -1.52], "S39": [3.22, -1.67, 1.51], "S11": [0.12, 3.76, -1.5], "S10": [0.13, 3.78, 1.57], "S31": [-4.65, 1.05, -1.56], "S30": [-4.71, 1.03, 1.56], "S5": [-3.08, 3.76, -1.57], "S4": [-3.11, 3.81, 1.57]}}, "change of HSE06's formation energy in a cell of twice the area, eV": -0.08, "higher_forms_without_the_electronic_search": {"r²SCAN": [{"eV_higher": 0.21, "net_spin_moment_mu_B": 1}, {"eV_higher": 0.26, "net_spin_moment_mu_B": 1, "new_bonds_angstrom": {"S7–S8": 2.05}}, {"eV_higher": 0.31, "net_spin_moment_mu_B": 1, "new_bonds_angstrom": {"S27–S28": 2.05}}, {"eV_higher": 1.12, "net_spin_moment_mu_B": 1, "new_bonds_angstrom": {"S2–S7": 2.09, "S2–S27": 2.08}, "broken_bonds_angstrom": {"Mo1–S2": 3.73, "S2–Mo9": 3.79}}]}}, {"charge": "−2", "formation_energy_eV": {"HSE06": 10.32, "HISS": 10.28, "r²SCAN": 9.4}, "in_HSE06": {"net_spin_moment_mu_B": 0, "atoms": [{"atom": "S2", "bonds_angstrom": {"S3": 2.028, "Mo9": 2.393, "Mo1": 2.413}, "bond_angles_degrees": [64.2, 65.1, 89.7], "iao_charge": 0.08, "iao_charge_in_the_clean_stack": -0.13}, {"atom": "S3", "bonds_angstrom": {"S2": 2.028, "Mo1": 2.383, "Mo9": 2.398}, "bond_angles_degrees": [64.8, 65.8, 90.3], "iao_charge": 0.06, "iao_charge_in_the_clean_stack": -0.17}, {"atom": "S8", "bonds_angstrom": {"Mo17": 2.303, "Mo20": 2.371}, "bond_angles_degrees": [83.5], "iao_charge": -0.33, "iao_charge_in_the_clean_stack": -0.19}, {"atom": "S27", "bonds_angstrom": {"Mo38": 2.3, "Mo26": 2.384}, "bond_angles_degrees": [84.1], "iao_charge": -0.32, "iao_charge_in_the_clean_stack": -0.18}, {"atom": "S7", "bonds_angstrom": {"Mo17": 2.321, "Mo20": 2.376}, "bond_angles_degrees": [83.0], "iao_charge": -0.34, "iao_charge_in_the_clean_stack": -0.17}, {"atom": "S28", "bonds_angstrom": {"Mo38": 2.332, "Mo26": 2.38}, "bond_angles_degrees": [83.5], "iao_charge": -0.39, "iao_charge_in_the_clean_stack": -0.21}], "distances_across_the_defect_angstrom": {"S2–S3": 2.03, "S2–S27": 2.93, "S3–S8": 2.95, "S3–S28": 2.97, "S2–S7": 3.01, "S8–S7": 3.06}, "new_bonds_angstrom": {"S2–S3": 2.03}, "largest_move_of_a_host_atom_angstrom": {"within 5 Å": 0.8, "beyond": 0.51}, "localised_orbitals": [{"eV": 0.9, "spin": "both", "filling": 1.0, "share_on_the_near_atoms": 0.8, "largest_shares": {"S7": 0.17, "S8": 0.15, "S27": 0.13, "S28": 0.13}}, {"eV": 1.0, "spin": "both", "filling": 1.0, "share_on_the_near_atoms": 0.78, "largest_shares": {"S28": 0.18, "S7": 0.17, "S27": 0.16, "S8": 0.12}}, {"eV": 1.06, "spin": "both", "filling": 1.0, "share_on_the_near_atoms": 0.7, "largest_shares": {"Mo1": 0.12, "Mo26": 0.12, "Mo9": 0.09, "Mo20": 0.09}}, {"eV": 1.28, "spin": "both", "filling": 1.0, "share_on_the_near_atoms": 0.77, "largest_shares": {"Mo9": 0.16, "Mo1": 0.12, "Mo20": 0.1, "Mo26": 0.06}}, {"eV": 2.29, "spin": "both", "filling": 0.0, "share_on_the_near_atoms": 0.76, "largest_shares": {"Mo17": 0.17, "Mo38": 0.17, "Mo9": 0.06, "S8": 0.06}}], "included_correction_for_periodic_images_eV": 0.2, "near_atoms_angstrom": {"S3": [-1.12, 0.84, -0.99], "S2": [-1.1, 0.85, 1.04], "S27": [0.04, -1.82, 1.48], "S28": [0.06, -1.82, -1.59], "S8": [1.77, 1.17, -1.5], "S7": [1.84, 1.19, 1.56], "Mo38": [1.58, -2.64, -0.02], "Mo26": [-1.56, -2.67, -0.06], "Mo1": [-3.13, 0.06, 0.01], "Mo17": [3.3, 0.3, -0.01], "Mo9": [-1.44, 2.99, 0.03], "Mo20": [1.73, 3.0, 0.02], "S40": [3.16, -1.58, -1.52], "S15": [-3.09, -1.77, 1.49], "S16": [-3.08, -1.69, -1.61], "S39": [3.19, -1.61, 1.47], "S11": [0.13, 3.81, -1.53]}}, "change of HSE06's formation energy in a cell of twice the area, eV": -0.15, "higher_forms_without_the_electronic_search": {"r²SCAN": [{"eV_higher": 0.23, "net_spin_moment_mu_B": 0}, {"eV_higher": 0.28, "net_spin_moment_mu_B": 0, "new_bonds_angstrom": {"S7–S8": 2.05}}, {"eV_higher": 0.36, "net_spin_moment_mu_B": 0, "new_bonds_angstrom": {"S27–S28": 2.05}}, {"eV_higher": 1.31, "net_spin_moment_mu_B": 0, "new_bonds_angstrom": {"S2–S7": 2.1, "S2–S27": 2.07, "S2–Hf69": 3.02}, "broken_bonds_angstrom": {"Mo1–S2": 3.76, "S2–Mo9": 3.83}}]}}, {"charge": "−3", "formation_energy_eV": {"HSE06": 12.46, "HISS": 12.47, "r²SCAN": 11.23}, "in_HSE06": {"net_spin_moment_mu_B": 1, "atoms": [{"atom": "S2", "bonds_angstrom": {"S3": 2.025, "Mo9": 2.389, "Mo1": 2.404}, "bond_angles_degrees": [64.3, 65.0, 88.7], "iao_charge": 0.09, "iao_charge_in_the_clean_stack": -0.13}, {"atom": "S3", "bonds_angstrom": {"S2": 2.025, "Mo1": 2.377, "Mo9": 2.391}, "bond_angles_degrees": [64.9, 65.7, 89.3], "iao_charge": 0.07, "iao_charge_in_the_clean_stack": -0.17}, {"atom": "S8", "bonds_angstrom": {"Mo17": 2.336, "Mo20": 2.365}, "bond_angles_degrees": [83.4], "iao_charge": -0.38, "iao_charge_in_the_clean_stack": -0.19}, {"atom": "S27", "bonds_angstrom": {"Mo38": 2.334, "Mo26": 2.376}, "bond_angles_degrees": [83.9], "iao_charge": -0.38, "iao_charge_in_the_clean_stack": -0.18}, {"atom": "S7", "bonds_angstrom": {"Mo17": 2.35, "Mo20": 2.37}, "bond_angles_degrees": [83.0], "iao_charge": -0.39, "iao_charge_in_the_clean_stack": -0.17}, {"atom": "S28", "bonds_angstrom": {"Mo38": 2.361, "Mo26": 2.374}, "bond_angles_degrees": [83.4], "iao_charge": -0.43, "iao_charge_in_the_clean_stack": -0.21}, {"atom": "Mo38", "bonds_angstrom": {"S27": 2.334, "S25": 2.36, "S28": 2.361, "S24": 2.375, "S40": 2.402, "S39": 2.408}, "iao_charge": 0.48, "iao_charge_in_the_clean_stack": 0.41}, {"atom": "Mo17", "bonds_angstrom": {"S8": 2.336, "S7": 2.35, "S18": 2.37, "S19": 2.385, "S40": 2.396, "S39": 2.407}, "iao_charge": 0.46, "iao_charge_in_the_clean_stack": 0.41}], "distances_across_the_defect_angstrom": {"S2–S3": 2.02, "S2–S27": 2.94, "S3–S8": 2.94, "S3–S28": 2.98, "S2–S7": 3.0, "S8–S7": 3.05}, "new_bonds_angstrom": {"S2–S3": 2.02}, "largest_move_of_a_host_atom_angstrom": {"within 5 Å": 0.81, "beyond": 0.65}, "hirshfeld_spins": {"Mo38": 0.31, "Mo17": 0.3, "Mo9": 0.24, "Mo20": -0.16}, "hyperfine_couplings_MHz": [{"atom": "Mo38", "isotope": "Mo-95", "isotropic": 28.5, "principal_values": [11.7, 27.5, 46.2]}, {"atom": "Mo17", "isotope": "Mo-95", "isotropic": 27.6, "principal_values": [11.6, 26.5, 44.8]}, {"atom": "Mo9", "isotope": "Mo-95", "isotropic": 25.6, "principal_values": [8.3, 30.8, 37.9]}, {"atom": "Mo20", "isotope": "Mo-95", "isotropic": -16.4, "principal_values": [-25.9, -15.4, -7.9]}], "localised_orbitals": [{"eV": 1.55, "spin": "down", "filling": 1.0, "share_on_the_near_atoms": 0.8, "largest_shares": {"S7": 0.19, "S8": 0.16, "S28": 0.16, "S27": 0.14}}, {"eV": 1.65, "spin": "up", "filling": 1.0, "share_on_the_near_atoms": 0.75, "largest_shares": {"Mo9": 0.19, "Mo1": 0.15, "Mo26": 0.06, "Mo20": 0.05}}, {"eV": 1.89, "spin": "down", "filling": 1.0, "share_on_the_near_atoms": 0.77, "largest_shares": {"Mo9": 0.14, "Mo1": 0.13, "Mo20": 0.1, "Mo26": 0.06}}, {"eV": 1.98, "spin": "up", "filling": 1.0, "share_on_the_near_atoms": 0.78, "largest_shares": {"Mo17": 0.16, "Mo38": 0.15, "Mo1": 0.07, "S27": 0.07}}, {"eV": 2.85, "spin": "down", "filling": 0.0, "share_on_the_near_atoms": 0.72, "largest_shares": {"Mo38": 0.17, "Mo17": 0.16, "Mo9": 0.07, "Mo1": 0.06}}], "included_correction_for_periodic_images_eV": 0.42, "near_atoms_angstrom": {"S3": [-1.11, 0.87, -1.0], "S2": [-1.09, 0.87, 1.03], "S27": [0.09, -1.79, 1.48], "S28": [0.11, -1.78, -1.59], "S8": [1.78, 1.16, -1.5], "S7": [1.85, 1.17, 1.55], "Mo26": [-1.48, -2.67, -0.07], "Mo38": [1.66, -2.62, -0.03], "Mo1": [-3.13, 0.1, 0.0], "Mo9": [-1.45, 3.0, 0.02], "Mo17": [3.34, 0.26, -0.02], "Mo20": [1.78, 2.97, 0.02], "S15": [-3.03, -1.75, 1.47], "S16": [-3.02, -1.67, -1.61], "S40": [3.22, -1.59, -1.54], "S39": [3.26, -1.63, 1.47], "S11": [0.17, 3.8, -1.52], "S24": [1.74, -4.44, 1.5], "S25": [1.71, -4.44, -1.54], "S18": [4.94, 1.12, 1.51], "S19": [4.91, 1.12, -1.6]}}, "change of HSE06's formation energy in a cell of twice the area, eV": -0.27, "higher_forms_without_the_electronic_search": {"HSE06": [{"eV_higher": 0.3, "net_spin_moment_mu_B": 1}], "r²SCAN": [{"eV_higher": 0.04, "net_spin_moment_mu_B": 1}, {"eV_higher": 0.29, "net_spin_moment_mu_B": 1, "new_bonds_angstrom": {"S7–S8": 2.05}}, {"eV_higher": 0.43, "net_spin_moment_mu_B": 1, "new_bonds_angstrom": {"S27–S28": 2.05}}]}}], "to_add_to_HSE06's_formation_energies_eV": {"with Mo from monolayer MoS₂ that is in equilibrium with the element S": -2.9}, "HSE06's levels beyond that range, without the electronic search, eV": {"−3/−4": 2.67}, "agreement_of_the_functionals": {"formation_energies_of_one_sign": "8 of 8"}, "run_times": ["r²SCAN relaxation in our DFT code, 42 runs (197 to 198 atoms): 98 to 1,612 s each on 16 vCPUs (AMD EPYC, Intel Xeon, Intel Xeon 6975P-C, Intel Xeon Platinum 8375C).", "search of the defect's forms with the learned potential PET-MAD, 2 runs (197 atoms): 155 to 230 s each on 16 vCPUs (AMD EPYC).", "r²SCAN single point with a search for lower states in our DFT code (198 atoms): 454 s on 16 vCPUs (AMD EPYC).", "r²SCAN rough single points on the proposed forms in our DFT code, 6 runs (197 atoms): 131 to 211 s each on 16 vCPUs (AMD EPYC, AMD EPYC 9755, Intel Xeon 6975P-C).", "r²SCAN relaxation in our DFT code, 77 runs (197 to 198 atoms): 14 to 54 s each on one H100.", "relaxations with a learned potential, and not DFT, 18 runs (197 atoms): 3 to 35 s each on one shared H100.", "r²SCAN single point with a search for lower states in our DFT code, 13 runs (197 atoms): 21 to 73 s each on one H100.", "HSE06 relaxation in our DFT code (198 atoms): 648 s on 16 vCPUs (AMD EPYC).", "HSE06 single point with a search for lower states in our DFT code (198 atoms): 58 s on one H200.", "HSE06 relaxation in our DFT code, 21 runs (197 to 395 atoms): 20 to 197 s each on one H100.", "HSE06 single point with a search for lower states in our DFT code, 22 runs (197 atoms): 72 to 342 s each on one H100.", "HISS single point with a search for lower states in our DFT code, 9 runs (197 to 198 atoms): 92 to 401 s each on one H100.", "TASK single point with a search for lower states in our DFT code, 8 runs (197 atoms): 22 to 38 s each on one H100.", "TASK single point with a search for lower states in our DFT code (198 atoms): 451 s on 16 vCPUs (AMD EPYC).", "HSE06 relaxation in our DFT code (396 atoms): 50 s on one H200."]}